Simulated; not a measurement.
{"formula": "Na4SnS4", "space_group": "P-42_1c", "property": "infrared spectrum", "method": {"name": "r²SCAN, from the harmonic vibrations at Γ and the Born charges", "program": "dft", "known_error": "In our tests of r²SCAN on 200 measured infrared and Raman lines of 41 crystals, half of the frequencies were within 1.6% and nine in ten within 7%, soft ones worst, but no intensity was compared with a measurement."}, "notes": ["By symmetry, the optical modes are 6A1 + 7B1, seen in Raman spectra alone; 6B2 + 13E, seen in both Raman and infrared spectra; and 6A2, seen in neither.", "Only a few kinds of bond are examined in naming a mode's motion, so it may also stretch others.", "The lines are at their harmonic, transverse frequencies. Stability away from Γ wasn't calculated. Intensities are areas, averaged over directions and for a mole of the formula as it's written. A relative one has the largest as 100, and is null where symmetry forbids the line. Brackets give the direction of the field that is absorbed. Only the main shares of the kinetic energy are given.", "The values leave out spin–orbit coupling.", "The remaining notes are on the crystal's structure and ground state.", "The gap in r²SCAN is typically 20 to 30% too narrow, by our tests."], "caution": "Some of these results are doubtful; see the notes after them.", "structure": {"cell": {"a": 7.827, "c": 6.965}, "sites": [["Na", "8e", 0.0925, 0.303, 0.4702], ["Sn", "2a", 0, 0, 0], ["S", "8e", 0.0943, 0.7605, 0.8107]], "relaxed_in": "r²SCAN", "starting_structure": "a calculated one from the Materials Project"}, "values": {"infrared_active_lines": 19, "strongest_line_cm-1": 218, "its_intensity_km_per_mol": 505, "total_intensity_km_per_mol": 2069, "highest_polar_longitudinal_frequency_cm-1": 369, "lines": [{"frequency_cm-1": 58, "symmetry": "E (⊥ c)", "relative_intensity": 0, "raman_active": true, "kinetic_energy": "Sn 47%, S 38%", "motion": "shifts SnS₄ groups"}, {"frequency_cm-1": 84, "symmetry": "B1", "relative_intensity": null, "raman_active": true, "kinetic_energy": "Sn 72%, S 22%", "motion": "shifts SnS₄ groups"}, {"frequency_cm-1": 91, "symmetry": "E (⊥ c)", "relative_intensity": 16, "raman_active": true, "kinetic_energy": "Na 56%, S 39%"}, {"frequency_cm-1": 98, "symmetry": "A1", "relative_intensity": null, "raman_active": true, "kinetic_energy": "Na 50%, S 50%"}, {"frequency_cm-1": 107, "symmetry": "E (⊥ c)", "relative_intensity": 0, "raman_active": true, "kinetic_energy": "Na 50%, S 29%, Sn 20%"}, {"frequency_cm-1": 113, "symmetry": "B1", "relative_intensity": null, "raman_active": true, "kinetic_energy": "Na 72%, S 27%"}, {"frequency_cm-1": 115, "symmetry": "A1", "relative_intensity": null, "raman_active": true, "kinetic_energy": "Na 85%, S 15%"}, {"frequency_cm-1": 120, "symmetry": "E (⊥ c)", "relative_intensity": 8, "raman_active": true, "kinetic_energy": "Na 84%"}, {"frequency_cm-1": 121, "symmetry": "B2 (∥ c)", "relative_intensity": 4, "raman_active": true, "kinetic_energy": "Na 58%, Sn 33%"}, {"frequency_cm-1": 122, "symmetry": "A2", "relative_intensity": null, "raman_active": false, "kinetic_energy": "Na 95%"}, {"frequency_cm-1": 133, "symmetry": "A2", "relative_intensity": null, "raman_active": false, "kinetic_energy": "S 52%, Na 48%"}, {"frequency_cm-1": 136, "symmetry": "B1", "relative_intensity": null, "raman_active": true, "kinetic_energy": "Na 65%, S 33%"}, {"frequency_cm-1": 136, "symmetry": "E (⊥ c)", "relative_intensity": 3, "raman_active": true, "kinetic_energy": "Na 55%, S 27%, Sn 18%"}, {"frequency_cm-1": 140, "symmetry": "B2 (∥ c)", "relative_intensity": 1, "raman_active": true, "kinetic_energy": "Na 82%"}, {"frequency_cm-1": 143, "symmetry": "E (⊥ c)", "relative_intensity": 6, "raman_active": true, "kinetic_energy": "S 53%, Na 46%"}, {"frequency_cm-1": 157, "symmetry": "E (⊥ c)", "relative_intensity": 24, "raman_active": true, "kinetic_energy": "Na 91%"}, {"frequency_cm-1": 162, "symmetry": "A1", "relative_intensity": null, "raman_active": true, "kinetic_energy": "S 58%, Na 42%", "motion": "bends SnS₄ groups"}, {"frequency_cm-1": 167, "symmetry": "B2 (∥ c)", "relative_intensity": 0, "raman_active": true, "kinetic_energy": "Na 71%, S 27%"}, {"frequency_cm-1": 169, "symmetry": "E (⊥ c)", "relative_intensity": 9, "raman_active": true, "kinetic_energy": "S 51%, Na 49%"}, {"frequency_cm-1": 181, "symmetry": "E (⊥ c)", "relative_intensity": 8, "raman_active": true, "kinetic_energy": "Na 52%, S 46%"}, {"frequency_cm-1": 183, "symmetry": "A1", "relative_intensity": null, "raman_active": true, "kinetic_energy": "Na 58%, S 42%"}, {"frequency_cm-1": 185, "symmetry": "A2", "relative_intensity": null, "raman_active": false, "kinetic_energy": "Na 81%, S 19%"}, {"frequency_cm-1": 194, "symmetry": "B1", "relative_intensity": null, "raman_active": true, "kinetic_energy": "Na 50%, S 48%"}, {"frequency_cm-1": 195, "symmetry": "A2", "relative_intensity": null, "raman_active": false, "kinetic_energy": "S 81%, Na 19%", "motion": "bends SnS₄ groups"}, {"frequency_cm-1": 202, "symmetry": "A1", "relative_intensity": null, "raman_active": true, "kinetic_energy": "Na 65%, S 35%"}, {"frequency_cm-1": 203, "symmetry": "B1", "relative_intensity": null, "raman_active": true, "kinetic_energy": "S 61%, Na 38%", "motion": "bends SnS₄ groups"}, {"frequency_cm-1": 207, "symmetry": "B2 (∥ c)", "relative_intensity": 52, "raman_active": true, "kinetic_energy": "S 75%, Na 24%", "motion": "bends SnS₄ groups"}, {"frequency_cm-1": 212, "symmetry": "B1", "relative_intensity": null, "raman_active": true, "kinetic_energy": "Na 66%, S 34%"}, {"frequency_cm-1": 218, "symmetry": "E (⊥ c)", "relative_intensity": 100, "raman_active": true, "kinetic_energy": "S 56%, Na 35%", "motion": "bends SnS₄ groups"}, {"frequency_cm-1": 223, "symmetry": "A2", "relative_intensity": null, "raman_active": false, "kinetic_energy": "Na 56%, S 44%"}, {"frequency_cm-1": 233, "symmetry": "B2 (∥ c)", "relative_intensity": 27, "raman_active": true, "kinetic_energy": "S 64%, Na 36%", "motion": "bends SnS₄ groups"}, {"frequency_cm-1": 241, "symmetry": "E (⊥ c)", "relative_intensity": 15, "raman_active": true, "kinetic_energy": "S 60%, Na 37%"}, {"frequency_cm-1": 333, "symmetry": "A1", "relative_intensity": null, "raman_active": true, "kinetic_energy": "S 100%", "motion": "stretches Sn–S symmetrically"}, {"frequency_cm-1": 336, "symmetry": "E (⊥ c)", "relative_intensity": 87, "raman_active": true, "kinetic_energy": "S 78%, Sn 21%", "motion": "stretches Sn–S antisymmetrically"}, {"frequency_cm-1": 339, "symmetry": "A2", "relative_intensity": null, "raman_active": false, "kinetic_energy": "S 99%", "motion": "stretches Sn–S symmetrically"}, {"frequency_cm-1": 342, "symmetry": "B1", "relative_intensity": null, "raman_active": true, "kinetic_energy": "S 75%, Sn 23%", "motion": "stretches Sn–S antisymmetrically"}, {"frequency_cm-1": 342, "symmetry": "B2 (∥ c)", "relative_intensity": 41, "raman_active": true, "kinetic_energy": "S 79%, Sn 19%", "motion": "stretches Sn–S antisymmetrically"}, {"frequency_cm-1": 347, "symmetry": "E (⊥ c)", "relative_intensity": 6, "raman_active": true, "kinetic_energy": "S 72%, Sn 26%", "motion": "stretches Sn–S antisymmetrically"}]}, "ground_state": {"method": "r²SCAN", "program": "dft", "energy_above_hull_meV_per_atom": 0, "magnetic_order": "none"}, "notes_on_the_results": {"notes": ["The second strongest line, at 336 cm⁻¹, is 87% as strong as the strongest, so a small error could make them change places.", "The Born charges, as means over directions and each element's atoms, are 1.10 for Na, 2.78 for Sn and −1.79 for S. A line's dipole needn't follow from the mean Born charges, since their principal values run from −2.40 to −1.46 for S."]}, "run_times": {"this_property": ["r²SCAN DFPT Γ-point phonons, permittivity and Born charges with their ground state (18 atoms, 36 k-points, further k-points of its own for the field's response): 3.9 min on 4 vCPUs (Intel Xeon Platinum 8175M)."]}}